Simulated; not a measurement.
{"formula": "Ni2TiAl", "space_group": "Fm-3m", "property": "relaxed structure and ground state", "method": {"name": "PBEsol", "program": "VASP 6.6.1", "in_general": "The crystal is relaxed with density functional theory in VASP, a plane-wave PAW code, using PBEsol, a GGA functional, with spin. DFT starts from a learned potential's guess (PET-MAD or PET-OMat) where that lies near the starting structure, and from the starting structure too where the guess goes far. A few collinear magnetic orders are tried wherever a moment survives, and the relaxation keeps the starting symmetry unless such an order lowers it. All this is at 0 K, for perfectly ordered crystals, without zero-point energy, spin–orbit coupling, a Hubbard U or long-range dispersion forces. VASP gives the energies, forces and stresses, and our own optimiser moves the atoms and the cell, with the stress corrected for the finite cutoff."}, "structure": {"cell": {"a": 5.83}, "sites": [["Ni", "8c", 0.25, 0.25, 0.25], ["Ti", "4a", 0, 0, 0], ["Al", "4b", 0.5, 0.5, 0.5]], "relaxed_in": "PBEsol", "starting_structure": "a calculated one from the Materials Project", "before_relaxation": {"space_group": "Fm-3m", "cell": {"a": 5.845}, "sites": [["Ni", "8c", 0.25, 0.25, 0.25], ["Ti", "4a", 0, 0, 0], ["Al", "4b", 0.5, 0.5, 0.5]]}}, "values": {"volume_Å3_per_atom": 12.38, "density_g_per_cm3": 6.44, "formation_energy_eV_per_atom": -0.638, "band_gap_eV": 0.0, "magnetic_order": "none"}, "notes_on_the_results": {"notes": ["Relaxed Ni₂TiAl: space group Fm-3m, 4 atoms in the primitive cell, 12.38 Å³ per atom, 6.44 g/cm³", "Neighbours: Ni has 4 Ti at 2.52 Å, 4 Al at 2.52 Å and 6 Ni at 2.91 Å. Ti has 8 Ni at 2.52 Å and 6 Al at 2.91 Å. Al has 8 Ni at 2.52 Å and 6 Ti at 2.91 Å.", "Formation energy: −0.638 eV per atom, from ferromagnetic fcc Ni (space group Fm-3m), ω-Ti (space group P6/mmm; PBEsol puts this form 14 meV per atom lower than hcp Ti) and fcc Al (space group Fm-3m).", "Magnetism: no moments. No lower state came from starting with parallel or opposed spins.", "Band gap (PBEsol): none, so it is a metal. The density of states at the Fermi level, averaged over about 0.1 eV, is 0.88 per eV per atom."]}, "run_times": {"this_calculation": ["VASP, PBEsol single point, 8 runs (light settings): from 23 s (4 atoms, 5×5×5 k-mesh, spin-polarised) to 70 s (8 atoms, 256 k-points, spin-polarised) on 16 vCPUs, summing to 5.6 min.", "The learned potential PET-OMat, finite-difference Hessian to precondition DFT's relaxation, 2 runs (4 atoms): 10 to 13 s each on 4 vCPUs (Intel Xeon).", "VASP, PBEsol relaxation, 2 runs (4 atoms, 3 steps): 88 s (13×13×13 k-mesh) and 1.7 min (7×7×7 k-mesh) on 16 vCPUs (AMD EPYC).", "VASP, PBEsol single point with band energies (4 atoms, 1,024 k-points, bands at 96 k-points): 29 s on 16 vCPUs (AMD EPYC).", "Together these used 2.5 vCPU-hours."]}}